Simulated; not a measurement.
{"material": "amorphous SiO₂/largely crystalline HfO₂ with an oxide layer of 75% Sn and 25% Ge", "family": "dipole layers between amorphous silica and largely crystalline hafnia", "design": {"dopant": "Sn", "codopant": "Ge", "share": 25}, "added_cations_1e14_per_cm2": {"Ge": 1.81, "Sn": 5.44}, "method": "Learned potentials made this structure. NEP89 quenched the two films, and PET-MAD relaxed them, and then, with every mass set to 25 u, melted the middle of the stack at 5000 K, held it at 3200 K for 4.5 ps, cooled it to 1400 K in 9 ps and then to 100 K, and relaxed it. r²SCAN at 500 eV (PAW, Γ point, dipole correction) then relaxed it for up to 12 steps, towards 0.12 eV/Å. Atoms tagged 0 stayed where the potentials put them, and those tagged 2 moved as one body. The undoped stacks' and crystalline oxides' values were calculated beforehand in the DFT code, with the same PAW files. A threshold shift is the vacuum step of a blank, which is the same stack with a layer of HfO₂, less this stack's.", "check_against_measurements": "This method missed its check: for six elements, differences between mean shifts were 0.32 V off, where 0.25 was allowed and predicting no change gives 0.44. That supports a large change's direction, and not its size. The other quantities are unchecked. No measured shift was compared for Ge. No measured shift was compared for Sn.", "limits": "There is no silicon channel, gate metal or fixed charge, and the layer was put at the interface by hand. The potentials have no explicit long-range electrostatics. PET-MAD's energies favour large dipoles more than r²SCAN's do, so it probably exaggerates differences between layers. The slab's free faces can set its gap. The melt's height is fixed by an assumed volume for each oxide, which the added thickness mostly repeats.", "note": "This is one small glass. Its step scatters from glass to glass by 0.6 to 1.2 V, depending on the layer, so only the mean of many is a prediction. A state's shares are as the DFT code divides it among the atoms, and another division would give other shares.", "zero_of_the_shifts": "The blank only adds HfO₂ to HfO₂, which should shift nothing, yet its vacuum step lies 0.26 ± 0.05 V from that of the stack with no layer, for an unknown cause. So the zero of these shifts is unsure by about that much, and those from the blank were mostly more negative than the measured ones.", "threshold_shift_of_all_cells_V": {"mean": 0.03, "standard_error": 0.074, "cells": 123, "mean_from_the_stack_with_no_layer": 0.295}, "r2SCAN": {"vacuum_step_hafnia_less_silica_eV": -0.727, "slab_gap_eV": 3.053, "highest_filled_state_shares": {"Si": 0.0, "O": 0.95, "Hf": 0.05, "Sn": 0.0, "Ge": 0.0}, "lowest_empty_state_shares": {"Si": 0.02, "O": 0.6, "Hf": 0.05, "Sn": 0.29, "Ge": 0.05}, "threshold_shift_V": -1.186, "largest_force_left_eV_per_angstrom": 0.108, "dopants": {"Ge": {"effective_coordination_number": 3.9, "oxygen_bond_angstrom": 1.758, "share_of_its_oxygens_on_Si": 0.38, "share_of_its_oxygens_on_Hf": 0.38}, "Sn": {"effective_coordination_number": 5.28, "oxygen_bond_angstrom": 2.047, "share_of_its_oxygens_on_Si": 0.11, "share_of_its_oxygens_on_Hf": 0.74}}, "Si_O_Si_bridges": 45, "oxygens_on_one_Si": 6, "O_O_bonds": 0}, "structure_from_the_learned_potentials": {"cell_angstrom": [10.5, 10.5, 29.0], "elements": "Si Si O O O O Si Si O Si Si Si O O Si O O O O O Si Si Si O Si Si O O Si Si O Si O O O O O Si Si O O O O O O O O O O O Si O Si O O O Si O O O Si O O O O O O O O Si Si O O O O O O O O Hf Hf O Hf Hf O O Hf O O Hf Hf O O O Hf O O O O O O O Hf O O Hf Hf Hf Hf O O Hf Hf O O O Hf Hf O O O O O O Hf O O Hf Hf O O O O Hf O O Hf O O O Hf O Hf O O Sn O O O O O O O Sn Ge O Sn O Sn Sn Ge O Sn O O O O O", "tags": "010100010111011111010101011000001110111100011011101101011010000110011010122222112222222112211212121211111112222112212221112122121212211111221111111111111111111111111111", "positions_angstrom": [[0.085, 1.847, 6.15], [1.038, 8.119, 9.159], [5.733, 1.923, 8.812], [1.418, 2.237, 11.075], [9.48, 2.924, 5.518], [9.494, 8.159, 6.09], [8.336, 3.964, 6.145], [1.15, 8.837, 12.15], [6.788, 7.422, 5.86], [3.044, 2.154, 11.068], [6.796, 2.178, 10.038], [3.855, 10.027, 12.253], [6.843, 3.628, 5.571], [3.254, 6.382, 11.246], [4.604, 7.249, 11.006], [2.091, 9.942, 18.126], [5.822, 6.239, 11.265], [10.155, 9.393, 12.437], [8.656, 5.58, 6.041], [8.222, 5.787, 10.275], [0.212, 9.227, 6.441], [0.32, 3.448, 11.178], [4.4, 2.756, 8.417], [9.725, 3.074, 12.326], [8.275, 7.118, 6.522], [8.794, 7.12, 9.591], [1.392, 8.888, 10.539], [4.267, 8.167, 5.078], [3.259, 9.254, 5.829], [3.869, 7.798, 8.197], [1.657, 8.867, 5.717], [5.261, 3.991, 5.832], [6.423, 1.217, 11.278], [6.678, 3.73, 10.563], [1.259, 7.284, 12.647], [4.216, 2.88, 5.207], [5.204, 4.455, 18.029], [6.616, 0.536, 12.741], [8.366, 6.019, 13.806], [3.604, 3.034, 9.809], [1.594, 2.156, 5.601], [10.28, 0.24, 5.954], [2.362, 7.375, 8.625], [4.764, 7.848, 9.517], [2.363, 9.694, 12.851], [8.092, 7.309, 8.142], [8.28, 1.794, 9.459], [3.571, 0.604, 11.051], [7.555, 5.062, 12.732], [3.715, 9.208, 7.399], [7.05, 5.173, 11.206], [8.534, 8.375, 10.582], [5.203, 6.975, 5.757], [8.591, 7.44, 13.099], [8.313, 3.641, 7.726], [7.416, 9.655, 12.526], [8.673, 8.738, 12.167], [0.012, 2.103, 7.751], [10.403, 6.987, 9.394], [4.516, 6.73, 7.197], [3.172, 1.799, 5.878], [5.078, 5.465, 5.132], [3.427, 1.845, 7.489], [1.142, 4.8, 11.589], [10.095, 3.622, 9.754], [3.462, 0.288, 5.321], [4.916, 3.97, 7.444], [4.542, 8.601, 11.903], [7.412, 1.44, 13.753], [9.313, 2.744, 8.619], [2.068, 5.942, 12.252], [0.502, 9.185, 8.059], [8.181, 3.532, 14.996], [4.293, 4.31, 22.109], [1.816, 2.554, 23.867], [4.625, 6.059, 23.92], [9.875, 2.552, 23.921], [1.816, 6.057, 23.867], [2.172, 6.892, 15.596], [9.35, 6.249, 18.534], [3.182, 9.556, 22.394], [7.065, 9.558, 23.865], [5.77, 7.805, 23.495], [0.518, 4.302, 23.496], [4.292, 0.807, 22.11], [1.765, 7.807, 21.908], [0.518, 7.803, 23.495], [10.477, 0.682, 18.251], [2.709, 4.561, 18.476], [0.521, 0.803, 23.496], [8.433, 9.555, 22.393], [7.494, 3.038, 17.522], [5.678, 5.948, 20.136], [9.545, 0.804, 22.109], [1.838, 8.587, 16.563], [7.015, 7.803, 21.908], [8.012, 0.629, 18.453], [1.816, 9.555, 23.867], [3.758, 9.359, 16.278], [7.067, 6.058, 23.868], [6.514, 0.01, 15.995], [2.847, 1.316, 15.109], [6.791, 4.336, 19.577], [5.284, 7.708, 18.367], [2.904, 2.445, 20.151], [1.54, 7.9, 19.81], [1.239, 4.297, 19.814], [3.181, 6.059, 22.394], [5.768, 0.806, 23.496], [4.624, 9.556, 23.92], [7.063, 2.555, 23.865], [9.289, 2.402, 18.437], [9.344, 9.55, 18.782], [9.876, 6.053, 23.918], [1.765, 4.306, 21.91], [3.021, 9.51, 20.273], [8.432, 2.553, 22.395], [8.432, 6.054, 22.393], [4.622, 2.559, 23.922], [0.71, 9.888, 15.624], [0.3, 2.483, 19.978], [2.829, 7.568, 18.207], [9.543, 4.302, 22.11], [5.535, 2.595, 19.724], [3.182, 2.558, 22.393], [7.015, 0.805, 21.909], [8.148, 9.438, 20.371], [5.767, 4.307, 23.497], [6.625, 4.664, 16.259], [7.012, 4.307, 21.911], [8.222, 6.05, 20.231], [1.765, 0.808, 21.909], [9.543, 7.805, 22.106], [6.758, 7.816, 19.802], [2.95, 4.015, 15.846], [2.89, 6.232, 20.364], [3.874, 2.801, 18.378], [0.665, 2.754, 14.607], [4.294, 7.808, 22.107], [9.875, 9.553, 23.92], [1.52, 0.79, 19.672], [10.119, 4.334, 18.332], [4.11, 9.417, 18.446], [5.692, 9.718, 19.763], [0.329, 9.548, 20.178], [7.498, 1.722, 15.761], [9.488, 1.804, 16.361], [5.566, 2.624, 15.733], [0.374, 6.173, 19.94], [9.86, 5.317, 13.969], [8.142, 7.956, 18.327], [5.005, 0.203, 13.27], [0.173, 7.927, 18.006], [4.129, 6.066, 18.789], [9.649, 3.576, 14.023], [2.003, 2.054, 17.758], [6.667, 0.95, 19.875], [7.609, 6.081, 15.208], [2.634, 3.076, 14.152], [0.938, 1.22, 16.265], [3.317, 5.658, 15.32], [4.983, 5.821, 15.658], [4.658, 0.646, 15.77], [8.09, 2.662, 20.181], [2.755, 5.211, 13.582], [7.548, 5.43, 17.913], [3.559, 2.808, 12.466], [4.513, 0.898, 17.862]]}, "structure_after_r2SCAN": {"cell_angstrom": [10.5, 10.5, 29.0], "elements": "Si Si O O O O Si Si O Si Si Si O O Si O O O O O Si Si Si O Si Si O O Si Si O Si O O O O O Si Si O O O O O O O O O O O Si O Si O O O Si O O O Si O O O O O O O O Si Si O O O O O O O O Hf Hf O Hf Hf O O Hf O O Hf Hf O O O Hf O O O O O O O Hf O O Hf Hf Hf Hf O O Hf Hf O O O Hf Hf O O O O O O Hf O O Hf Hf O O O O Hf O O Hf O O O Hf O Hf O O Sn O O O O O O O Sn Ge O Sn O Sn Sn Ge O Sn O O O O O", "tags": "010100010111011111010101011000001110111100011011101101011010000110011010122222112222222112211212121211111112222112212221112122121212211111221111111111111111111111111111", "positions_angstrom": [[0.085, 1.847, 6.15], [1.04, 8.118, 9.146], [5.733, 1.923, 8.812], [1.422, 2.235, 11.054], [9.48, 2.924, 5.518], [9.494, 8.159, 6.09], [8.336, 3.964, 6.145], [1.153, 8.862, 12.105], [6.788, 7.422, 5.86], [3.047, 2.154, 11.049], [6.798, 2.18, 10.027], [3.857, 10.025, 12.216], [6.843, 3.628, 5.571], [3.272, 6.375, 11.174], [4.62, 7.25, 10.974], [1.996, 10.079, 17.974], [5.84, 6.246, 11.225], [10.164, 9.427, 12.398], [8.656, 5.58, 6.041], [8.24, 5.762, 10.248], [0.212, 9.227, 6.441], [0.334, 3.454, 11.141], [4.4, 2.756, 8.417], [9.73, 3.108, 12.281], [8.275, 7.118, 6.522], [8.812, 7.098, 9.576], [1.401, 8.921, 10.501], [4.267, 8.167, 5.078], [3.259, 9.254, 5.829], [3.869, 7.798, 8.197], [1.657, 8.867, 5.717], [5.261, 3.991, 5.832], [6.414, 1.196, 11.237], [6.681, 3.723, 10.573], [1.262, 7.298, 12.56], [4.216, 2.88, 5.207], [5.115, 4.596, 17.9], [6.622, 0.516, 12.69], [8.393, 6.056, 13.783], [3.608, 3.045, 9.801], [1.594, 2.156, 5.601], [10.28, 0.24, 5.954], [2.362, 7.375, 8.625], [4.784, 7.866, 9.496], [2.367, 9.703, 12.821], [8.092, 7.309, 8.142], [8.286, 1.797, 9.461], [3.574, 0.604, 11.017], [7.567, 5.115, 12.713], [3.715, 9.208, 7.399], [7.064, 5.176, 11.187], [8.562, 8.355, 10.561], [5.203, 6.975, 5.757], [8.641, 7.473, 13.092], [8.313, 3.641, 7.726], [7.4, 9.627, 12.46], [8.693, 8.748, 12.136], [0.012, 2.103, 7.751], [10.42, 6.972, 9.377], [4.516, 6.73, 7.197], [3.172, 1.799, 5.878], [5.078, 5.465, 5.132], [3.427, 1.845, 7.489], [1.158, 4.808, 11.523], [10.108, 3.634, 9.723], [3.462, 0.288, 5.321], [4.916, 3.97, 7.444], [4.529, 8.589, 11.884], [7.455, 1.407, 13.679], [9.313, 2.744, 8.619], [2.076, 5.958, 12.172], [0.502, 9.185, 8.059], [8.129, 3.591, 14.848], [4.172, 4.478, 21.975], [1.696, 2.722, 23.733], [4.505, 6.227, 23.787], [9.754, 2.72, 23.788], [1.696, 6.225, 23.734], [2.148, 6.968, 15.51], [9.253, 6.377, 18.394], [3.062, 9.724, 22.26], [6.945, 9.726, 23.732], [5.65, 7.973, 23.362], [0.398, 4.47, 23.363], [4.172, 0.975, 21.976], [1.644, 7.975, 21.774], [0.397, 7.971, 23.362], [10.395, 0.819, 18.128], [2.619, 4.717, 18.356], [0.4, 0.97, 23.363], [8.313, 9.723, 22.26], [7.413, 3.124, 17.347], [5.559, 6.102, 20.026], [9.424, 0.972, 21.975], [1.747, 8.68, 16.441], [6.895, 7.971, 21.775], [7.936, 0.778, 18.325], [1.696, 9.722, 23.733], [3.699, 9.447, 16.176], [6.946, 6.226, 23.734], [6.469, 0.088, 15.92], [2.818, 1.365, 15.022], [6.68, 4.497, 19.494], [5.194, 7.846, 18.258], [2.803, 2.606, 20.011], [1.437, 8.045, 19.688], [1.14, 4.442, 19.68], [3.061, 6.227, 22.26], [5.647, 0.973, 23.362], [4.504, 9.723, 23.787], [6.942, 2.722, 23.732], [9.223, 2.553, 18.288], [9.257, 9.688, 18.642], [9.755, 6.221, 23.785], [1.645, 4.474, 21.777], [2.909, 9.683, 20.133], [8.311, 2.72, 22.261], [8.312, 6.222, 22.26], [4.502, 2.727, 23.788], [0.646, 9.988, 15.479], [0.201, 2.629, 19.846], [2.752, 7.724, 18.102], [9.422, 4.469, 21.976], [5.444, 2.734, 19.579], [3.062, 2.726, 22.26], [6.894, 0.973, 21.776], [8.042, 9.6, 20.226], [5.647, 4.475, 23.364], [6.578, 4.741, 16.146], [6.892, 4.475, 21.777], [8.114, 6.212, 20.098], [1.645, 0.976, 21.775], [9.423, 7.972, 21.973], [6.671, 7.97, 19.672], [2.979, 4.098, 15.79], [2.773, 6.382, 20.231], [3.78, 2.945, 18.232], [0.688, 2.835, 14.535], [4.173, 7.975, 21.974], [9.754, 9.721, 23.787], [1.43, 0.933, 19.544], [10.054, 4.476, 18.176], [4.025, 9.559, 18.32], [5.604, 9.887, 19.626], [0.226, 9.69, 20.038], [7.45, 1.803, 15.655], [9.449, 1.901, 16.225], [5.513, 2.687, 15.542], [0.263, 6.323, 19.799], [9.88, 5.351, 13.948], [8.055, 8.087, 18.202], [5.013, 0.198, 13.226], [0.097, 8.07, 17.851], [4.032, 6.208, 18.672], [9.65, 3.613, 13.969], [1.904, 2.206, 17.638], [6.59, 1.106, 19.737], [7.651, 6.153, 15.192], [2.66, 3.135, 14.114], [0.894, 1.293, 16.166], [3.299, 5.743, 15.227], [4.981, 5.912, 15.466], [4.627, 0.712, 15.657], [7.998, 2.831, 20.036], [2.756, 5.25, 13.51], [7.468, 5.513, 17.825], [3.571, 2.809, 12.438], [4.414, 1.042, 17.715]]}, "run_times": ["melt and quench of 2 cells with the learned potential PET-MAD, 64 runs (168 atoms): 3,478 to 8,667 s each on 4 vCPUs (AMD EPYC).", "r²SCAN relaxation, 128 runs (168 atoms): 98 to 833 s each on 16 vCPUs (AMD EPYC, Intel Xeon).", "HSE06 single point, 4 runs (168 atoms): 520 to 907 s each on 16 vCPUs (AMD EPYC, Intel Xeon)."]}